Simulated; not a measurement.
{"formula": "LaIn2Bi", "space_group": "P4/mmm", "property": "relaxed structure and formation energy", "method": {"name": "r²SCAN+rVV10", "program": "dft"}, "notes": ["A learned potential took the relaxation's first steps, and DFT finished it. No distortion of lower symmetry was looked for, except any that an order of spins or orbitals brings, so the crystal may be unstable against one.", "The values with spin–orbit coupling rest on a further run, with no atom moved. All the others leave it out.", "The hull is built from a list of measured and predicted phases of these elements, in the same method. Most of those were relaxed by a learned potential and then loosely by DFT, which in a few left the potential's cell as it was.", "Without spin–orbit coupling, which lowers free atoms of Tl, Pb, Bi and Po, the cohesive energy is too high.", "The states at the Fermi level are averaged over about 0.1 eV.", "The formation energy is relative to double hcp La, fcc In and rhombohedral Bi.", "Our list of phases has no other structure of this formula, so none was compared."], "values": {"formation_energy_eV_per_atom": -0.633, "energy_above_hull_meV_per_atom": 19, "cohesive_energy_eV_per_atom": 3.65, "band_gap_eV": 0.0, "states_at_fermi_level_per_eV_per_atom": 0.48, "unenhanced_sommerfeld_coefficient_mJ_per_K2_per_mol_of_atoms": 1.13, "density_g_per_cm3": 8.52, "volume_Å3_per_atom": 28.14, "magnetic_order": "none", "formation_energy_with_spin_orbit_eV_per_atom": -0.629, "band_gap_with_spin_orbit_eV": 0.0, "states_at_fermi_level_with_spin_orbit_per_eV_per_atom": 0.5, "dimensions_of_bonding": 3, "is_polar": false, "nearest_neighbours_Å": {"In–In": 3.37, "La–Bi": 3.37}, "neighbours": {"La": "4 Bi at 3.37 Å and 8 In at 3.44 Å [cuboctahedron]", "In": "4 In at 3.37 Å, 4 La at 3.44 Å and 4 Bi at 3.44 Å [cuboctahedron]", "Bi": "4 La at 3.37 Å and 8 In at 3.44 Å [cuboctahedron]"}, "lowest_mixture_of_other_formulas": [{"formula": "LaBi", "space_group": "Fm-3m", "share_of_atoms": 0.5, "formation_energy_eV_per_atom": -1.305, "structure_is_from": "the Materials Project"}, {"formula": "In", "share_of_atoms": 0.5}], "energy_above_that_mixture_meV_per_atom": 19}, "structure": {"cell": {"a": 4.769, "c": 4.948}, "sites": [["La", "1a", 0, 0, 0], ["In", "2e", 0, 0.5, 0.5], ["Bi", "1c", 0.5, 0.5, 0]], "relaxed_in": "r²SCAN+rVV10", "before_relaxation": {"source": "a calculated one from the Alexandria database", "space_group": "P4/mmm", "cell": {"a": 4.829, "c": 4.974}, "sites": [["La", "1a", 0, 0, 0], ["In", "2e", 0, 0.5, 0.5], ["Bi", "1c", 0.5, 0.5, 0]]}}, "notes_on_the_results": {"notes": ["The relaxed crystal is itself among the listed phases, one from Alexandria.", "No lower state came from starting with parallel or opposed spins."], "on_the_method": {"known_error": "On compounds with a large volume per atom in our tests, it missed measured formation enthalpies by 0.06 eV per atom and volumes by 1.7% on average. Its competing phases and elements may have used any of our builds. Put on one zero, their energies agreed within 0.13 meV per atom in nine of ten, but about one magnetic run in fifty ended in another state."}}, "run_times": {"relaxation_and_ground_state": ["The learned potential PET-MAD, first guess at the structure, which DFT may not use (4 atoms): 11 s on 4 vCPUs (AMD EPYC).", "r²SCAN+rVV10 single point, 8 runs: from 3 s (4 atoms, 288 k-points, light settings) to 13 s (8 atoms, 144 k-points, spin-polarised, light settings) on 4 vCPUs (AMD EPYC), summing to 65 s.", "r²SCAN+rVV10 relaxation (4 atoms, 320 k-points, 5 steps): 11 s on 4 vCPUs (AMD EPYC).", "r²SCAN+rVV10 relaxation (4 atoms, 1,764 k-points, 4 steps): 9 s on 16 vCPUs (AMD EPYC).", "r²SCAN+rVV10 single point with band energies (4 atoms, 392 k-points, bands at 193 k-points): 11 s on 4 vCPUs (AMD EPYC).", "r²SCAN+rVV10 single point with density of states (4 atoms, 1,296 k-points): 18 s on 4 vCPUs (AMD EPYC).", "r²SCAN+rVV10+SOC single point with density of states (4 atoms, 1,296 k-points): 15 s on 16 vCPUs (AMD EPYC).", "Together these used 14 vCPU-minutes."]}}